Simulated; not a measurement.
{"formula": "Hg3H2As2O8", "space_group": "C2/c", "property": "Bader charges", "method": {"name": "r²SCAN+rVV10, with Bader's analysis of the density", "program": "our DFT code", "known_error": "In our tests on over 100 crystals, our DFT code's and VASP's mean charges of an element differed by 0.01 e in the median, and by about 0.3 e at most, in perchlorates, where our DFT code's match a calculation with all the electrons."}, "notes": ["Sites are numbered by element in the order of the structure's list, and are given only where an element's atoms differ by 0.05 e or more.", "A Bader charge is not an oxidation state: in a salt it's usually smaller, and in an alloy it also counts how the atoms share the space.", "Our own script averages the atoms' charges, and gives any maximum of the density on a bond between two like atoms of a non-metal or metalloid to those atoms.", "The values leave out spin–orbit coupling.", "The remaining notes are on the crystal's structure and ground state.", "The gap in r²SCAN+rVV10 is typically 20 to 30% too narrow, by our tests."], "values": {"mean_charges_e": {"Hg": 0.84, "H": 0.66, "As": 2.82, "O": -1.18}, "charges_of_unlike_sites_e": {"Hg1": 1.13, "Hg2": 0.69, "O1": -1.24, "O2": -1.12, "O3": -1.16, "O4": -1.21}, "mean_basin_volumes_Å3": {"Hg": 21.4, "H": 1.2, "As": 7.8, "O": 14.6}}, "structure": {"cell": {"a": 12.972, "b": 8.022, "c": 9.511, "beta": 126.44}, "sites": [["Hg", "4e", 0, 0.253, 0.25], ["Hg", "8f", 0.0698, 0.3505, 0.9162], ["H", "8f", 0.1476, 0.0389, 0.8282], ["As", "8f", 0.198, 0.0781, 0.6337], ["O", "8f", 0.1046, 0.0154, 0.6983], ["O", "8f", 0.1325, 0.2593, 0.5205], ["O", "8f", 0.1525, 0.3778, 0.1901], ["O", "8f", 0.1991, 0.0733, 0.0137]], "relaxed_in": "r²SCAN+rVV10", "starting_structure": "a calculated one from the Materials Project"}, "ground_state": {"method": "r²SCAN+rVV10", "program": "our DFT code", "energy_above_hull_meV_per_atom": 4, "magnetic_order": "none"}, "run_times": {"this_property": ["Our DFT code, r²SCAN+rVV10 single point with Bader charges (30 atoms, 100 k-points): 22 s on 16 vCPUs (AMD EPYC)."]}}